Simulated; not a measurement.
{"formula": "C12H24MnN10O10", "space_group": "P-1", "property": "Bader charges", "method": {"name": "r²SCAN+rVV10, with Bader's analysis of the density", "program": "our DFT code", "known_error": "In our tests on over 100 crystals, our DFT code's and VASP's mean charges of an element differed by 0.01 e in the median, and by about 0.3 e at most, in perchlorates, where our DFT code's match a calculation with all the electrons."}, "notes": ["Sites are numbered by element in the order of the structure's list, and are given only where an element's atoms differ by 0.05 e or more.", "A Bader charge is not an oxidation state: in a salt it's usually smaller, and in an alloy it also counts how the atoms share the space.", "Our own script averages the atoms' charges, and gives any maximum of the density on a bond between two like atoms of a non-metal or metalloid to those atoms.", "The remaining notes are on the crystal's structure and ground state.", "Without a U, the gap in r²SCAN+rVV10 of a compound with moments on an open d shell can be several times too narrow.", "r²SCAN+rVV10 can choose the wrong magnetic order, or give one to a crystal that really has none."], "caution": "The crystal's structure or ground state is in some doubt; see the notes after the results.", "values": {"mean_charges_e": {"Mn": 1.61, "C": 0.91, "O": -1.27, "N": -0.84, "H": 0.36}, "charges_of_unlike_sites_e": {"C1": 0.3, "C2": 1.42, "C3": 0.3, "C4": 0.49, "C5": 1.93, "C6": 1.0, "O1": -1.3, "O2": -1.24, "O3": -1.29, "O4": -1.26, "O5": -1.26, "N1": -1.24, "N2": -0.69, "N3": -0.78, "N4": -1.34, "N5": -0.16, "H1": 0.63, "H2": 0.07, "H3": 0.08, "H4": 0.63, "H5": 0.08, "H6": 0.1, "H7": 0.09, "H8": 0.63, "H9": 0.63, "H10": 0.63, "H11": 0.63, "H12": 0.08}, "mean_basin_volumes_Å3": {"Mn": 10.2, "C": 6.9, "O": 17.6, "N": 12.4, "H": 3.8}}, "structure": {"cell": {"a": 7.588, "b": 7.551, "c": 9.66, "alpha": 77.11, "beta": 82.38, "gamma": 66.09}, "sites": [["Mn", "1a", 0, 0, 0], ["C", "2i", 0.1194, 0.5201, 0.7584], ["C", "2i", 0.2135, 0.5237, 0.5063], ["C", "2i", 0.2849, 0.0068, 0.3707], ["C", "2i", 0.355, 0.4279, 0.406], ["C", "2i", 0.4171, 0.2587, 0.6905], ["C", "2i", 0.4863, 0.7426, 0.5517], ["O", "2i", 0.0708, 0.0835, 0.7735], ["O", "2i", 0.0674, 0.675, 0.4792], ["O", "2i", 0.2152, 0.7072, 0.011], ["O", "2i", 0.2225, 0.095, 0.0437], ["O", "2i", 0.4464, 0.1871, 0.8174], ["N", "2i", 0.2563, 0.4294, 0.6475], ["N", "2i", 0.3686, 0.4718, 0.2621], ["N", "2i", 0.3796, 0.8006, 0.667], ["N", "2i", 0.4555, 0.8288, 0.4123], ["N", "2i", 0.4732, 0.6658, 0.7786], ["H", "2i", 0.0016, 0.1857, 0.6953], ["H", "2i", -0.0043, 0.4783, 0.7708], ["H", "2i", 0.0708, 0.6792, 0.727], ["H", "2i", 0.1799, 0.9851, 0.7273], ["H", "2i", 0.1796, 0.9711, 0.3284], ["H", "2i", 0.1913, 0.4726, 0.8578], ["H", "2i", 0.221, 0.0716, 0.464], ["H", "2i", 0.2662, 0.6311, 0.1044], ["H", "2i", 0.2826, 0.1453, 0.9567], ["H", "2i", 0.3244, 0.6816, 0.9399], ["H", "2i", 0.3311, 0.9925, 0.096], ["H", "2i", 0.3262, 0.1104, 0.2898]], "relaxed_in": "r²SCAN+rVV10", "starting_structure": "a measured one from the Crystallography Open Database"}, "ground_state": {"method": "r²SCAN+rVV10", "program": "our DFT code", "energy_above_hull_meV_per_atom": 164, "magnetic_order": "ferromagnetic", "kind_of_order_is_decided_in_this_method": false}, "notes_on_the_results": {"notes": ["The remaining notes are on the crystal's structure and ground state.", "Its volume ends 8% smaller and its cell's b ends 7% shorter than in the measured structure from which it began. The calculation leaves out thermal and zero-point expansion.", "The magnetic order is undecided, since the lowest states are too close to rank with confidence. The spins lie 7.6 Å or more apart and hardly couple, so they would be paramagnetic at all but the lowest temperatures."]}, "run_times": {"this_property": ["Our DFT code, r²SCAN+rVV10 single point with Bader charges (57 atoms, 90 k-points, spin-polarised): 91 s on 16 vCPUs (AMD EPYC)."]}}